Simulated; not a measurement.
{"formula": "Hf3Mn2Zn", "space_group": "P4/mmm", "property": "Bader charges", "method": {"name": "r²SCAN, with Bader's analysis of the density", "program": "our DFT code", "known_error": "In our tests on over 100 crystals, our DFT code's and VASP's mean charges of an element differed by 0.01 e in the median, and by about 0.3 e at most, in perchlorates, where our DFT code's match a calculation with all the electrons."}, "notes": ["Sites are numbered by element in the order of the structure's list, and are given only where an element's atoms differ by 0.05 e or more.", "A Bader charge is not an oxidation state: in a salt it's usually smaller, and in an alloy it also counts how the atoms share the space.", "Our own script averages the atoms' charges, and gives any maximum of the density on a bond between two like atoms of a non-metal or metalloid to those atoms.", "Electrons between the atoms, as in an electride, count as an atom's unless the density has a maximum there.", "The values leave out spin–orbit coupling.", "The remaining notes are on the crystal's structure and ground state.", "r²SCAN can give a metal moments that are too large, or that the real one lacks, and can choose the wrong order.", "r²SCAN's large moments on Mn made several metals' volumes over 5% too large in our tests."], "caution": "The crystal's structure or ground state is in some doubt; see the notes after the results.", "structure": {"cell": {"a": 3.289, "c": 9.779}, "sites": [["Hf", "1a", 0, 0, 0], ["Hf", "2g", 0, 0, 0.3292], ["Mn", "2h", 0.5, 0.5, 0.1656], ["Zn", "1d", 0.5, 0.5, 0.5]], "relaxed_in": "r²SCAN", "starting_structure": "a calculated one from the Alexandria database"}, "values": {"mean_charges_e": {"Hf": 1.01, "Mn": -0.96, "Zn": -1.12}, "charges_of_unlike_sites_e": {"Hf1": 0.97, "Hf2": 1.03}, "mean_basin_volumes_Å3": {"Hf": 16.5, "Mn": 18.5, "Zn": 19.3}}, "ground_state": {"method": "r²SCAN", "program": "our DFT code", "energy_above_hull_meV_per_atom": 104, "magnetic_order": "ferrimagnetic", "kind_of_order_is_decided_in_this_method": false}, "notes_on_the_results": {"notes": ["The remaining notes are on the crystal's structure and ground state.", "The magnetic order is undecided, since the lowest states are too close to rank with confidence."]}, "run_times": {"this_property": ["Our DFT code, r²SCAN single point with Bader charges (6 atoms, 864 k-points, spin-polarised): 80 s on 4 vCPUs (AMD EPYC)."]}}